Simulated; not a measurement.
{"material": "amorphous Ti₀.₈Be₀.₂O₁.₁N₀.₄₇ on GaN", "family": "amorphous insulators on GaN and silicon carbide", "design": {"channel": "GaN", "host": "Ti", "guest": "Be", "share": 0.2, "nitrogen": 0.3}, "what": "one cell of amorphous Ti₀.₈Be₀.₂O₁.₁N₀.₄₇", "formula": "Be9Ti35N20O49", "method": "Quenched from the melt with the learned potential PET-MAD, which also gave the vibrations, and relaxed with its cell in r²SCAN (our DFT code). The gap with vibrations is from one snapshot, so its difference from the gap at rest is noisy. A gap is at Γ. It passes over one filled level for every 20 anions, and up to as many empty ones that are spread over fewer than ten atoms. The optical permittivity is from r²SCAN in VASP.", "check_against_measurements": {"summary": "Barriers for holes were compared with 18 photoemission values from three groups, mostly of simple oxides on GaN. A change of insulator within one group's values was 0.63 eV off, against 1.03 eV for predicting no change, but among the metal oxides alone it was hardly better than predicting no change. Barriers for electrons failed the same check (1.6 eV off, no better than no change), and oxynitrides, the interface's own dipole and the other properties are unchecked.", "properties": {"barrier for holes": {"bar": "missed, with an error in a change of 0.63 eV, where 0.5 was allowed and predicting no change gives 1.03", "least_change_taken_as_resolved": "0.65 eV"}}, "failed": {"barrier for electrons": "an error in a change of 1.63 eV, against a bar of 0.50 and 1.60 for predicting no change"}}, "known_limit": "Against 12 measured cases on GaN and SiC, ten of this method's conduction edges were within about 0.8 eV, as often high as low. MgO's was about 3 eV too low, and that of an oxide of Al and Ti 1.5 eV too high. So a change in the barrier for electrons between insulators was no better than predicting none.", "caveats": ["By our own rule, a cell is partly crystallised if its cations' strongest Bragg peak is over half a perfect crystal's. Glassy ones have 0.15 to 0.4 of it, and some lie between.", "The hybrid's gaps of these glasses can miss those of real films by about 2 eV either way. Silica's is 9.9 eV against a measured 8.9 (Afanas'ev and Stesmans, 2000), and MgO's barriers on GaN are 2.3 eV for holes and 0.1 for electrons, against a measured 1.2 and 2.8 (Supardan and colleagues, 2019)."], "quench_ps": 15.0, "partly_crystallised": false, "gap_ev": {"r2scan": 2.501, "hse06": 3.497, "dielectric_dependent_pbe0": 3.497, "dielectric_dependent_pbe0_with_vibrations": 3.239}, "cations": {"Be": {"anions_around": 3.667, "median_bond_angstrom": 1.623}, "Ti": {"anions_around": 5.6, "median_bond_angstrom": 1.98}}, "largest_force_left_ev_angstrom": 0.068, "structure_from_learned_potential": {"lattice_angstrom": [[10.856, 0.0, 0.0], [0.0, 10.856, 0.0], [0.0, 0.0, 10.856]], "sites_fractional": [["Ti", 0.8998, 0.0267, 0.9144], ["Ti", 0.6528, 0.92, 0.9096], ["Be", 0.3251, 0.9586, 0.4331], ["Be", 0.1751, 0.7833, 0.2911], ["Ti", 0.0571, 0.5001, 0.4297], ["O", 0.5767, 0.4036, 0.023], ["O", 0.2893, 0.8551, 0.3513], ["N", 0.6284, 0.203, 0.5173], ["Ti", 0.6338, 0.7999, 0.1602], ["O", 0.7081, 0.994, 0.591], ["O", 0.1023, 0.8066, 0.9634], ["N", 0.3853, 0.1806, 0.9729], ["Ti", 0.9264, 0.2738, 0.0714], ["O", 0.7461, 0.4311, 0.5605], ["O", 0.5454, 0.2051, 0.1455], ["O", 0.9257, 0.0773, 0.3375], ["O", 0.0374, 0.4086, 0.9788], ["O", 0.4172, 0.5059, 0.1639], ["O", 0.749, 0.5893, 0.9091], ["Be", 0.9153, 0.8636, 0.5595], ["O", 0.5096, 0.7571, 0.2667], ["Ti", 0.4939, 0.0553, 0.062], ["Be", 0.4081, 0.0147, 0.6044], ["Ti", 0.0162, 0.1281, 0.4732], ["O", 0.7486, 0.6222, 0.668], ["O", 0.3262, 0.7757, 0.8866], ["Ti", 0.1791, 0.3202, 0.5957], ["N", 0.658, 0.6093, 0.1556], ["O", 0.4358, 0.1437, 0.6737], ["Ti", 0.1771, 0.4031, 0.8679], ["O", 0.8988, 0.5441, 0.3497], ["Ti", 0.4644, 0.7721, 0.7679], ["Ti", 0.7893, 0.0415, 0.1985], ["O", 0.3063, 0.3105, 0.4426], ["O", 0.154, 0.1079, 0.36], ["N", 0.6127, 0.4004, 0.3027], ["N", 0.6634, 0.9761, 0.078], ["Ti", 0.9162, 0.5244, 0.9552], ["N", 0.0673, 0.3751, 0.7235], ["Ti", 0.6996, 0.4562, 0.7348], ["O", 0.309, 0.2518, 0.1931], ["Ti", 0.1571, 0.7106, 0.8193], ["N", 0.1648, 0.7772, 0.6691], ["Ti", 0.1922, 0.2804, 0.3235], ["Ti", 0.216, 0.1792, 0.0543], ["N", 0.8152, 0.7787, 0.2091], ["O", 0.4003, 0.662, 0.6445], ["O", 0.3095, 0.3397, 0.7453], ["N", 0.1341, 0.1598, 0.6348], ["Ti", 0.3229, 0.1566, 0.8074], ["Ti", 0.6216, 0.035, 0.4543], ["O", 0.2833, 0.3937, 0.0015], ["O", 0.964, 0.5467, 0.5716], ["N", 0.9322, 0.0012, 0.0946], ["O", 0.8882, 0.1821, 0.6288], ["O", 0.8365, 0.84, 0.9386], ["Ti", 0.8053, 0.6087, 0.505], ["Ti", 0.6713, 0.3307, 0.1575], ["O", 0.0711, 0.2212, 0.1581], ["O", 0.9869, 0.6149, 0.8162], ["N", 0.2212, 0.5053, 0.5512], ["O", 0.4783, 0.4074, 0.575], ["O", 0.896, 0.8244, 0.6925], ["N", 0.9535, 0.6342, 0.08], ["O", 0.6454, 0.7959, 0.7829], ["Ti", 0.2578, 0.8461, 0.0341], ["O", 0.459, 0.0049, 0.4585], ["O", 0.5031, 0.9853, 0.9007], ["Ti", 0.5989, 0.5821, 0.9822], ["Ti", 0.7323, 0.1429, 0.6695], ["Ti", 0.5437, 0.5757, 0.2973], ["N", 0.6993, 0.9521, 0.3252], ["O", 0.7438, 0.0436, 0.824], ["N", 0.7942, 0.2108, 0.1707], ["O", 0.0133, 0.9661, 0.5407], ["O", 0.6571, 0.6109, 0.4216], ["O", 0.2695, 0.982, 0.5591], ["Be", 0.794, 0.8378, 0.3485], ["Ti", 0.8309, 0.5956, 0.1985], ["Ti", 0.2809, 0.5705, 0.2399], ["Ti", 0.3956, 0.503, 0.7198], ["O", 0.244, 0.5562, 0.815], ["N", 0.3803, 0.5757, 0.3875], ["O", 0.161, 0.2159, 0.8865], ["Ti", 0.147, 0.9599, 0.67], ["N", 0.1949, 0.0175, 0.089], ["N", 0.9094, 0.1989, 0.9201], ["O", 0.8507, 0.4266, 0.787], ["O", 0.5696, 0.756, 0.9979], ["O", 0.0152, 0.0204, 0.7977], ["N", 0.06, 0.3201, 0.4516], ["Ti", 0.6213, 0.3675, 0.4699], ["Be", 0.5219, 0.253, 0.6383], ["Be", 0.3794, 0.8223, 0.2393], ["Ti", 0.0659, 0.0282, 0.2132], ["N", 0.5268, 0.5357, 0.8164], ["O", 0.8486, 0.7777, 0.4654], ["O", 0.1583, 0.4506, 0.2758], ["O", 0.2571, 0.0078, 0.7995], ["N", 0.2652, 0.7298, 0.1624], ["O", 0.8251, 0.4283, 0.0893], ["Ti", 0.4208, 0.3329, 0.0771], ["Be", 0.3563, 0.4459, 0.4735], ["O", 0.6346, 0.2895, 0.7335], ["O", 0.1443, 0.6658, 0.3828], ["Be", 0.9695, 0.4944, 0.7106], ["Ti", 0.9486, 0.8106, 0.0936], ["Ti", 0.8111, 0.7353, 0.7896], ["Ti", 0.2621, 0.661, 0.517], ["O", 0.0599, 0.8559, 0.2334], ["Ti", 0.0131, 0.2087, 0.7616], ["O", 0.4106, 0.9284, 0.1341], ["O", 0.4514, 0.8948, 0.6766]]}, "structure_after_r2scan": {"lattice_angstrom": [[10.968, -0.064, 0.024], [-0.064, 10.77, -0.096], [0.024, -0.096, 10.814]], "sites_fractional": [["Ti", 0.9036, 0.0269, 0.9145], ["Ti", 0.6598, 0.9193, 0.9107], ["Be", 0.3191, 0.9671, 0.4262], ["Be", 0.1754, 0.7819, 0.2906], ["Ti", 0.0568, 0.5004, 0.4292], ["O", 0.5774, 0.3993, 0.0232], ["O", 0.2877, 0.8598, 0.3447], ["N", 0.6289, 0.2019, 0.5143], ["Ti", 0.6343, 0.7984, 0.1628], ["O", 0.7007, 0.9934, 0.5952], ["O", 0.1, 0.8032, 0.9654], ["N", 0.3853, 0.1754, 0.9687], ["Ti", 0.9279, 0.2717, 0.0771], ["O", 0.7454, 0.4312, 0.5578], ["O", 0.5441, 0.2023, 0.1405], ["O", 0.9268, 0.0774, 0.3368], ["O", 0.0391, 0.4122, 0.9839], ["O", 0.4209, 0.504, 0.1657], ["O", 0.7455, 0.5833, 0.9039], ["Be", 0.9179, 0.8613, 0.561], ["O", 0.5081, 0.7571, 0.2661], ["Ti", 0.4921, 0.0505, 0.0572], ["Be", 0.4041, 0.0208, 0.5967], ["Ti", 0.0168, 0.1283, 0.4727], ["O", 0.7505, 0.6211, 0.6673], ["O", 0.3231, 0.7826, 0.8875], ["Ti", 0.1798, 0.3228, 0.5993], ["N", 0.6593, 0.6076, 0.1541], ["O", 0.4319, 0.1486, 0.6703], ["Ti", 0.1777, 0.4056, 0.8755], ["O", 0.9025, 0.5429, 0.3484], ["Ti", 0.4643, 0.7924, 0.7684], ["Ti", 0.7903, 0.0392, 0.1999], ["O", 0.3058, 0.3124, 0.4439], ["O", 0.1548, 0.1064, 0.3603], ["N", 0.6103, 0.398, 0.3014], ["N", 0.6615, 0.9755, 0.0808], ["Ti", 0.9112, 0.5164, 0.9536], ["N", 0.0689, 0.377, 0.7265], ["Ti", 0.7004, 0.4588, 0.7369], ["O", 0.3099, 0.2507, 0.1923], ["Ti", 0.1534, 0.7089, 0.8194], ["N", 0.1645, 0.7768, 0.6686], ["Ti", 0.1953, 0.2802, 0.3242], ["Ti", 0.2167, 0.1798, 0.0532], ["N", 0.8155, 0.7823, 0.2118], ["O", 0.4006, 0.6672, 0.654], ["O", 0.3067, 0.3434, 0.7443], ["N", 0.133, 0.161, 0.635], ["Ti", 0.3188, 0.1605, 0.8039], ["Ti", 0.6158, 0.0314, 0.4566], ["O", 0.2879, 0.392, 0.0018], ["O", 0.9647, 0.5452, 0.5717], ["N", 0.9323, 0.001, 0.0945], ["O", 0.8877, 0.1805, 0.6299], ["O", 0.8349, 0.8402, 0.9392], ["Ti", 0.8078, 0.6046, 0.5019], ["Ti", 0.6718, 0.3287, 0.1565], ["O", 0.0736, 0.221, 0.1589], ["O", 0.9839, 0.6152, 0.8164], ["N", 0.2233, 0.5092, 0.5556], ["O", 0.4786, 0.4081, 0.5751], ["O", 0.8965, 0.8252, 0.6946], ["N", 0.9435, 0.6344, 0.0755], ["O", 0.6448, 0.7942, 0.7835], ["Ti", 0.2554, 0.8438, 0.036], ["O", 0.4521, 0.015, 0.4493], ["O", 0.5059, 0.9722, 0.8981], ["Ti", 0.5979, 0.5813, 0.9813], ["Ti", 0.7315, 0.1425, 0.6715], ["Ti", 0.5415, 0.5749, 0.2982], ["N", 0.6983, 0.9511, 0.3279], ["O", 0.7471, 0.0461, 0.8281], ["N", 0.7938, 0.2093, 0.1748], ["O", 0.0133, 0.9653, 0.54], ["O", 0.663, 0.6098, 0.4162], ["O", 0.2679, 0.9822, 0.556], ["Be", 0.7935, 0.8389, 0.3532], ["Ti", 0.8274, 0.6007, 0.201], ["Ti", 0.2849, 0.5684, 0.2427], ["Ti", 0.3962, 0.5058, 0.7219], ["O", 0.2431, 0.559, 0.8215], ["N", 0.3845, 0.5762, 0.3901], ["O", 0.1622, 0.2186, 0.8866], ["Ti", 0.1463, 0.9609, 0.6678], ["N", 0.1928, 0.0174, 0.0887], ["N", 0.914, 0.2009, 0.9219], ["O", 0.8518, 0.4225, 0.7853], ["O", 0.5703, 0.7527, 0.0007], ["O", 0.0179, 0.0203, 0.7976], ["N", 0.0608, 0.3204, 0.4512], ["Ti", 0.6195, 0.3668, 0.4696], ["Be", 0.5224, 0.254, 0.6379], ["Be", 0.3797, 0.8221, 0.2377], ["Ti", 0.0677, 0.0278, 0.2132], ["N", 0.5291, 0.5255, 0.8164], ["O", 0.8483, 0.7772, 0.4669], ["O", 0.1611, 0.45, 0.2765], ["O", 0.2572, 0.0083, 0.796], ["N", 0.2651, 0.7239, 0.1614], ["O", 0.8239, 0.4227, 0.0879], ["Ti", 0.4253, 0.3298, 0.0763], ["Be", 0.3592, 0.4474, 0.4761], ["O", 0.6356, 0.2885, 0.7319], ["O", 0.147, 0.6677, 0.3872], ["Be", 0.969, 0.4937, 0.7105], ["Ti", 0.949, 0.81, 0.0933], ["Ti", 0.8127, 0.7332, 0.7897], ["Ti", 0.2608, 0.666, 0.5244], ["O", 0.0613, 0.8532, 0.2298], ["Ti", 0.0103, 0.2117, 0.7607], ["O", 0.4077, 0.9256, 0.1307], ["O", 0.4582, 0.9044, 0.6644]]}, "run_times": ["r²SCAN and HSE06 on the channel's crystal in our DFT code (4 atoms): 11 s on 16 vCPUs (Intel Xeon).", "melt, quench and vibrations of the glass with PET-MAD, 6 runs (113 atoms): 1,085 to 2,674 s each on 4 vCPUs (AMD EPYC, Intel Xeon).", "r²SCAN relaxation of the glass in our DFT code, 6 runs (113 atoms): 223 to 890 s each on 16 vCPUs (AMD EPYC, Intel Xeon).", "levels of the glass in our DFT code, once with HSE06 and twice with dielectric-dependent PBE0, 6 runs (113 atoms): 370 to 786 s each on 16 vCPUs (AMD EPYC, Intel Xeon).", "melt and quench of the insulator on the channel with PET-MAD, 10 runs (294 atoms): 917 to 1,589 s each on 16 vCPUs (AMD EPYC, Intel Xeon).", "r²SCAN relaxation of the stack in our DFT code, 10 runs (384 atoms): 327 to 1,769 s each on 16 vCPUs (Intel Xeon)."]}